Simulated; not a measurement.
{"formula": "HgCd2Te3", "space_group": "Cmc2_1", "property": "Pockels effect", "method": {"name": "r²SCAN perturbation theory for χ⁽²⁾, the Raman tensors and the Born charges, and r²SCAN+rVV10 finite displacements for the vibrations at Γ, in a clamped cell at 0 K and at low optical frequency", "program": "The DFT code, with our own scripts for combining those by Veithen, Gonze and Ghosez's formula", "known_error": "The error of these figures isn't known, since our tests against measurement counted no such run."}, "notes": ["If spin–orbit coupling, which this response leaves out, makes the real gap narrower than r²SCAN's is without it, the electrons' response is probably larger, and if it closes or inverts the gap these values don't hold.", "The remaining notes are on the crystal's structure and ground state.", "The ground state's two gaps alone don't show whether spin–orbit coupling has inverted the bands.", "Without spin–orbit coupling, a narrow gap in r²SCAN+rVV10 of a compound of Sb, Te, Hg or Tl can be too wide as well as too narrow.", "With spin–orbit coupling a gap in r²SCAN+rVV10 is usually too narrow, unless the bands are inverted, so it needn't be nearer the real one than the gap without."], "caution": "Some of these results are doubtful; see the notes after them.", "values": {"largest_r_pm_per_V": null, "largest_n3r_pm_per_V": null, "largest_n3r_over_the_permittivity_along_the_field_pm_per_V": null}, "structure": {"cell": {"a": 13.802, "b": 7.971, "c": 7.563}, "sites": [["Hg", "4a", 0, 0.1668, 0], ["Cd", "8b", 0.1669, 0.3333, 0.4988], ["Te", "4a", 0, 0.167, 0.374], ["Te", "8b", 0.1669, 0.3338, 0.8723]], "relaxed_in": "r²SCAN+rVV10", "starting_structure": "a calculated one from the Open Quantum Materials Database"}, "ground_state": {"method": "r²SCAN+rVV10", "program": "dft", "energy_above_hull_meV_per_atom": 8, "magnetic_order": "none"}, "notes_on_the_results": {"notes": ["This run failed a check, so its figures are only in these notes, as calculated, and aren't given as values. In r²SCAN+rVV10 the least direct gap is only 0.66 eV, under our limit of 0.7 eV, below which a response of third order depends strongly on the gap, and may not be converged.", "The electrons' response keeps r²SCAN's own gap, which is about 0.7 eV on its k-mesh, though a mesh can miss the band edges. The cell is clamped, as above its acoustic resonances, so the part that a piezoelectric strain adds is left out.", "r in pm/V, with its electrons' and its ions' parts in brackets, and x, y and z along a, b and c: r₃₃ = −11.0 (−8.21, −2.77), r₂₃ = +4.67 (+3.28, +1.39), r₅₁ = +4.17 (+3.19, +0.98), r₄₂ = +4.09 (+3.24, +0.86), r₁₃ = +4.07 (+3.26, +0.81), and symmetry gives the rest.", "The largest coefficient for any polarisation of the light and direction of the field is 11.0 pm/V, for light polarised along c and a field along c. The clamped permittivity along that field is 13.5.", "Of that coefficient, taken as positive, the electrons give +8.21 pm/V and the ions +2.77. The ions' largest parts come from the vibrations at 32 cm⁻¹ (+1.22 pm/V, with its kinetic energy 40% on Hg, 31% on Cd and 30% on Te), 125 cm⁻¹ (+0.69 pm/V, with 65% on Te, 19% on Hg and 15% on Cd) and 147 cm⁻¹ (+0.29 pm/V, with 60% on Te and 38% on Cd).", "The electrons' refractive index n at low frequency is 2.939 for light polarised along a, 2.949 along b and 2.969 along c. A field E changes the refractive index n by −n³rE/2.", "The product n³r reaches 288 pm/V, for about the same light and field as r.", "The ratio of n³r to the clamped permittivity along the field reaches 21.3 pm/V, for about the same light and field as r."]}, "run_times": {"this_property": ["r²SCAN DFPT Raman tensors and χ⁽²⁾ with their ground state (12 atoms, 3×3×3 k-mesh, 150-point k-mesh for the density and further k-points of its own for the field's response): 34 min on 16 vCPUs (Intel Xeon).", "r²SCAN+rVV10 finite-difference Γ-point phonons with their ground state (12 atoms, 90 k-points): 3.3 min on 16 vCPUs (AMD EPYC).", "r²SCAN DFPT permittivity and Born charges with their ground state (12 atoms, 90 k-points, further k-points of its own for the field's response): 2.2 min on 16 vCPUs (AMD EPYC).", "Together these used 11 vCPU-hours."]}}